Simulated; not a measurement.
{"formula": "K6Ti2O7", "space_group": "P2_1/c", "property": "band gap", "method": {"name": "HSE06, without phonons or spin–orbit coupling, but for the values that name the coupling", "program": "dft"}, "notes": ["HSE06's band edges were sought on its k-mesh, at points where the ground state's bands lie at or near their edges, and where its own levels pointed to a narrower gap. So a place that symmetry doesn't fix is usually taken from those bands, and is only rough.", "Coordinates of k are in the reciprocal axes of the conventional cell."], "structure": {"cell": {"a": 6.552, "b": 9.267, "c": 11.287, "beta": 123.36}, "sites": [["K", "4e", 0.09, 0.2047, 0.2187], ["K", "4e", 0.2948, 0.526, 0.0455], ["K", "4e", 0.4428, 0.1562, 0.067], ["Ti", "4e", 0.1914, 0.6447, 0.6337], ["O", "2a", 0, 0, 0], ["O", "4e", 0.0013, 0.1986, 0.4275], ["O", "4e", 0.2618, 0.5969, 0.8065], ["O", "4e", 0.4655, 0.6745, 0.6356]], "relaxed_in": "r²SCAN", "starting_structure": "a calculated one from the Materials Project"}, "values": {"band_gap_eV": 5.03, "gap_type": "indirect, but nearly direct", "valence_top_at": "near k = (0.25, 0, 0.08)", "conduction_bottom_at": "Γ", "least_direct_gap_eV": 5.04, "least_direct_gap_at": "Γ", "band_gap_with_spin_orbit_eV": 5.03}, "ground_state": {"method": "r²SCAN", "program": "dft", "energy_above_hull_meV_per_atom": 3, "band_gap_eV": 4.12, "magnetic_order": "none"}, "notes_on_the_results": {"notes": ["Spin–orbit coupling doesn't change the gap in r²SCAN on this structure, and so is taken not to change HSE06's.", "The remaining notes are on the crystal's structure and ground state.", "The crystal's relaxation began in space group Pc with 30 atoms in the primitive cell, and ended within 0.03 Å of the higher symmetry of space group P2_1/c."], "on_the_method": {"known_error": "In our tests on 35 oxides of early transition metals to which it gave over 4 eV, HSE06's gap was always wider than the measured one, mostly an edge of absorption, by 1.0 eV on average."}}, "run_times": {"this_property": ["HSE06 single point with band energies (30 atoms, 12 k-points, bands at 7 k-points): 1.9 min on 16 vCPUs (AMD EPYC).", "r²SCAN+SOC single point with band energies (30 atoms, 16 k-points, with a search for the band edges over many further k-points): 58 s on 16 vCPUs (AMD EPYC).", "Together these used 46 vCPU-minutes.", "Of these, the runs added for a study of the band edges with spin–orbit coupling (methods run: r²SCAN+SOC) used 15 vCPU-minutes.", "A calculation may also rest on runs that weren't added for it."]}}